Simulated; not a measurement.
{"formula": "SrCo2P2", "space_group": "I4/mmm", "property": "phonon-limited electrical resistivity", "method": {"name": "An attempt at harmonic phonons and their coupling to each spin's electrons by linear response in PBEsol, without spin–orbit coupling, and then at the Boltzmann equation with the spins held as they came out, whose result our own script scales to the converged plasma energies", "program": "dft"}, "notes": ["Magnons and disorder of the spins are left out. They add to the resistivity and mix the two spins' currents, the more so the nearer the ordering temperature is, which isn't calculated here.", "These numbers are for spins that are held in order, which can itself make directions differ. If the real crystal orders only below 300 K, or not at all, then at 300 K its current isn't polarised, and any disordered moments may scatter more than the phonons do.", "It's in PBEsol since the DFT code's linear response in r²SCAN doesn't take magnets.", "The remaining notes are on the crystal's structure and ground state.", "r²SCAN can give a metal moments that are too large, or that the real one lacks, and can choose the wrong order."], "caution": "Some of these results are doubtful; see the notes after them.", "values": {"resistivity_300K_microohm_cm": null}, "structure": {"cell": {"a": 3.792, "c": 11.457}, "sites": [["Sr", "2a", 0, 0, 0], ["Co", "4d", 0, 0.5, 0.25], ["P", "4e", 0, 0, 0.3462]], "relaxed_in": "r²SCAN", "starting_structure": "a measured one from the Crystallography Open Database"}, "ground_state": {"method": "r²SCAN", "program": "dft", "energy_above_hull_meV_per_atom": 0, "magnetic_order": "ferromagnetic", "kind_of_order_is_decided_in_this_method": false}, "notes_on_the_results": {"notes": ["No value is given. PBEsol loses or turns 43% of its moments, so the response would be of another state than the ground state's. Either state may be the real one.", "The run's numbers follow all the same. They may be far off.", "The DFT code relaxed the crystal again in PBEsol, starting from the ground state's magnetic order, where its volume is 3.6% smaller. The moments within its atoms' spheres are 42% below the ground state's, and its net moment is 0.68 μB per formula unit, against the ground state's 1.11. Linear response gave its harmonic phonons and their coupling to each spin's electrons, on a mesh that stands for a supercell 11 Å wide.", "With the spins held as they came out, the Boltzmann equation gives a perfect crystal 26.7 μΩ cm from phonons at 300 K, as the inverse of its mean conductivity. It is 23.4 in the plane of a and b, and 37.3 along c. The mean free path, weighted by the current, is 5.79 nm.", "Carriers, in PBEsol: those of the majority spin have a plasma energy of 3.28 eV and 0.42 states per eV per atom, with λ = 0.57 and λ_tr = 0.60. Those of the minority have a plasma energy of 2.59 eV and 0.20 states per eV per atom, with λ = 0.30 and λ_tr = 0.31. λ_tr counts each collision by how much it turns the current.", "By Ziman's formula, each spin's conductivity goes as its plasma energy squared over λ_tr. If only phonons scatter, and no collision flips a spin, the current's spin polarisation is then −10% in the mean over directions, and runs from −12% to −1% with the direction.", "By Drude's formula, the resistivity is scaled from the plasma energies on the Fermi surface's mesh to the converged ones. On half as many points along each axis of that mesh, it differs by up to 1%. For any spin that carries much of the current, the full mesh's density of states is within 3% of the converged one. The phonons' own mesh wasn't refined. The phonons were calculated directly at none of the wavevectors that would double the primitive cell, so an instability there could be missed.", "The remaining notes are on the crystal's structure and ground state.", "The magnetic order is undecided, since the lowest states are too close to rank with confidence."], "on_the_method": {"known_error": "It leaves out magnons and disorder of the spins, and in our tests it gave 0.24 to 0.79 times the measured resistivities of seven magnets that are ordered at 300 K, and Fe's current a polarisation of 21%, against 77% measured in a film (arXiv:2412.20531). Those runs had passed the checks that this one failed."}}, "run_times": {"this_property": ["PBEsol single point, 2 runs (5 atoms, spin-polarised): 6 s (100 k-points) and 11 s (1,125 k-points) on 4 vCPUs (AMD EPYC).", "PBEsol relaxation (5 atoms, 512 k-points, spin-polarised, 6 steps): 16 s on 4 vCPUs (AMD EPYC).", "PBEsol DFPT electron–phonon coupling with its ground state and Boltzmann resistivity (5 atoms, 9×9×9 k-mesh, 3×3×3 q-mesh, 22×22×22 fine k- and q-mesh, spin-polarised): 15 min on 60 vCPUs (Intel Xeon).", "Together these used 15 vCPU-hours."]}}